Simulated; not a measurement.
{"formula": "NbNi3", "space_group": "Pmmn", "property": "phonon spectrum", "method": {"name": "harmonic phonons by finite displacements in r²SCAN", "program": "The DFT code for the forces and phonopy 4.13 for the interpolation, with our own scripts for the force constants and sums", "known_error": "In our tests on crystals that r²SCAN makes metals without moments, the entropy at 298 K was typically 2% from the measured one and at worst 13% too low (13 crystals), the highest optical frequency at Γ, without any longitudinal shift, typically 4% and at worst 14% (14), and the zone's boundary wasn't tested."}, "notes": ["The force constants are from frozen waves at 8 distinct wavevectors, on a superlattice that is at least 8 Å across.", "The electrons are smeared by 0.15 eV, which weakens any anomaly that comes from the Fermi surface.", "On a superlattice under 10 Å across the displacements may be off by 5% or more, since it has few of the long waves on which they rest.", "The sums over the modes are given whether or not the crystal survives to each temperature, and leave out anharmonicity, thermal expansion and the electrons' part.", "The k-points can move a metal's low modes far: in our tests a denser mesh raised one by half in one metal, and made a large imaginary one real in another.", "An instability that the Fermi surface causes between the calculated wavevectors could be missed, as could a weak one to a uniform strain.", "The Debye temperature is that of a Debye spectrum with the same mean frequency, and can lie far from the usual one, which rests on the sound waves.", "The dispersion's lines are in the reciprocal axes of the conventional cell, and run from Γ up to the wave that doubles the primitive cell. A point with * is interpolated, which is least sure for the lowest branches, and can make a real mode imaginary. On a superlattice under 10 Å across, a low mode with * can be off by half or more, as one was in our test of HfVGe.", "Wavevectors q are in the reciprocal axes of the conventional cell."], "values": {"has_imaginary_modes": false, "highest_frequency_cm-1": 279, "optical_frequencies_at_gamma_cm-1": [142, 143, 149, 151, 168, 176, 178, 180, 198, 207, 214, 216, 226, 234, 238, 242, 247, 252, 261, 264, 268], "frequencies_at_zone_boundary_cm-1": {"q = (0, 1/2, 0)": [83, 83, 101, 101, 167, 167, 187, 187, 188, 188, 195, 195, 202, 202, 203, 203, 229, 229, 243, 243, 251, 251, 256, 256], "q = (0, 0, 1/2)": [93, 103, 103, 114, 122, 158, 166, 166, 171, 178, 183, 195, 199, 217, 219, 221, 224, 226, 238, 243, 254, 265, 266, 270], "q = (1/2, 0, 0)": [96, 96, 102, 102, 162, 162, 174, 174, 176, 176, 179, 179, 203, 203, 208, 208, 217, 217, 251, 251, 262, 262, 273, 273], "q = (0, 1/2, 1/2)": [122, 122, 137, 137, 143, 143, 149, 149, 191, 191, 197, 197, 223, 223, 228, 228, 232, 232, 238, 238, 243, 243, 253, 253], "q = (1/2, 1/2, 0)": [134, 134, 135, 135, 156, 156, 170, 170, 173, 173, 180, 180, 215, 215, 221, 221, 229, 229, 240, 240, 250, 250, 266, 266], "q = (1/2, 0, 1/2)": [137, 137, 142, 142, 143, 143, 158, 158, 175, 175, 183, 183, 184, 184, 192, 192, 232, 232, 243, 243, 271, 271, 273, 273], "q = (1/2, 1/2, 1/2)": [140, 140, 159, 159, 160, 160, 171, 171, 182, 182, 184, 184, 189, 189, 195, 195, 241, 241, 247, 247, 252, 252, 279, 279]}, "dispersion_cm-1": {"(ζ, 0, 0)": {"ζ = 0": [0, 0, 0, 142, 143, 149, 151, 168, 176, 178, 180, 198, 207, 214, 216, 226, 234, 238, 242, 247, 252, 261, 264, 268], "ζ = 1/8*": [26, 27, 62, 140, 146, 148, 149, 168, 177, 178, 178, 199, 206, 210, 211, 218, 235, 241, 244, 251, 252, 260, 263, 270], "ζ = 1/4*": [51, 54, 118, 131, 139, 151, 155, 169, 173, 176, 182, 198, 201, 203, 204, 205, 235, 246, 247, 252, 254, 260, 264, 273], "ζ = 3/8*": [75, 79, 115, 121, 156, 165, 165, 171, 172, 173, 182, 186, 190, 203, 203, 207, 227, 233, 250, 252, 258, 263, 269, 275], "ζ = 1/2": [96, 96, 102, 102, 162, 162, 174, 174, 176, 176, 179, 179, 203, 203, 208, 208, 217, 217, 251, 251, 262, 262, 273, 273]}, "(0, ζ, 0)": {"ζ = 0": [0, 0, 0, 142, 143, 149, 151, 168, 176, 178, 180, 198, 207, 214, 216, 226, 234, 238, 242, 247, 252, 261, 264, 268], "ζ = 1/8*": [20, 25, 54, 137, 147, 150, 154, 167, 170, 183, 186, 196, 210, 210, 215, 230, 234, 235, 241, 247, 249, 260, 264, 266], "ζ = 1/4*": [41, 51, 104, 122, 142, 159, 163, 167, 174, 190, 191, 193, 203, 212, 216, 227, 231, 237, 241, 242, 246, 258, 261, 263], "ζ = 3/8*": [62, 77, 104, 123, 147, 170, 174, 177, 180, 191, 195, 196, 198, 208, 214, 218, 223, 233, 243, 244, 244, 256, 256, 259], "ζ = 1/2": [83, 83, 101, 101, 167, 167, 187, 187, 188, 188, 195, 195, 202, 202, 203, 203, 229, 229, 243, 243, 251, 251, 256, 256]}, "(0, 0, ζ)": {"ζ = 0": [0, 0, 0, 142, 143, 149, 151, 168, 176, 178, 180, 198, 207, 214, 216, 226, 234, 238, 242, 247, 252, 261, 264, 268], "ζ = 1/8*": [26, 28, 58, 141, 143, 147, 150, 169, 174, 174, 176, 202, 203, 214, 220, 226, 233, 236, 241, 242, 256, 262, 263, 268], "ζ = 1/4*": [52, 56, 109, 135, 140, 145, 149, 164, 170, 174, 177, 194, 206, 215, 226, 228, 228, 233, 238, 241, 260, 261, 263, 268], "ζ = 3/8*": [77, 81, 121, 126, 127, 156, 158, 161, 171, 176, 180, 184, 210, 216, 221, 224, 226, 230, 235, 242, 256, 264, 265, 269], "ζ = 1/2": [93, 103, 103, 114, 122, 158, 166, 166, 171, 178, 183, 195, 199, 217, 219, 221, 224, 226, 238, 243, 254, 265, 266, 270]}}, "density_of_states": {"bin_width_cm-1": 20, "percent_of_modes": [0, 0, 1, 1, 2, 3, 8, 10, 15, 14, 12, 10, 14, 10]}, "mean_frequency_cm-1": 194, "mean_frequency_by_element_cm-1": {"Nb": 182, "Ni": 198}, "debye_temperature_of_the_mean_frequency_K": 372, "widest_gap_cm-1": 0, "zero_point_energy_meV_per_atom": 36.1, "vibrational_free_energy_meV_per_atom": {"50 K": 36, "100 K": 34, "200 K": 19, "298 K": -5, "600 K": -124, "1000 K": -340}, "vibrational_entropy_J_per_K_mol_atoms": {"50 K": 1.4, "100 K": 7.3, "200 K": 19.7, "298 K": 28.6, "600 K": 45.3, "1000 K": 57.9}, "isochoric_heat_capacity_J_per_K_mol_atoms": {"50 K": 4.1, "100 K": 13.7, "200 K": 21.1, "298 K": 23.1, "600 K": 24.5, "1000 K": 24.8}, "isochoric_specific_heat_at_298_K_J_per_g_K": 0.344, "mean_on_site_force_constant_N_per_m": {"Nb": 196, "Ni": 144}, "rms_displacement_along_one_axis_at_298_K_Å": {"Nb": 0.061, "Ni": 0.068}, "rms_displacement_along_one_axis_at_0_K_Å": {"Nb": 0.033, "Ni": 0.04}, "rms_displacement_by_axis_at_298_K_Å": {"Nb": {"a": 0.062, "b": 0.06, "c": 0.061}, "Ni": {"a": 0.069, "b": 0.067, "c": 0.068}}}, "structure": {"origin_choice": 2, "cell": {"a": 4.216, "b": 5.062, "c": 4.512}, "sites": [["Nb", "2a", 0.25, 0.25, 0.1505], ["Ni", "2b", 0.25, 0.75, 0.1833], ["Ni", "4e", 0.25, 0.001, 0.6583]], "relaxed_in": "r²SCAN", "starting_structure": "a measured one from the Crystallography Open Database"}, "ground_state": {"method": "r²SCAN", "program": "dft", "energy_above_hull_meV_per_atom": 0, "magnetic_order": "none"}, "notes_on_the_results": {"notes": ["The zone's boundary is listed only where a wave doubles the cell. The softest mode there has 64% of its kinetic energy on Ni and 36% on Nb, and moves the atoms mostly along a.", "The spectrum has no gap wider than 6 cm⁻¹."]}, "run_times": {"this_property": ["r²SCAN single point (8 atoms, 960 k-points): 24 s on 4 vCPUs (AMD EPYC).", "r²SCAN single point, 34 runs: from 23 s (8 atoms, 960 k-points) to 80 s (16 atoms, 480 k-points) on 16 vCPUs (AMD EPYC), summing to 29 min.", "phonopy, phonon spectrum and thermal properties from given force constants (8 atoms): 1 s on 4 vCPUs (AMD EPYC).", "phonopy, phonon density of states from given force constants (8 atoms): 1 s on 4 vCPUs (AMD EPYC).", "phonopy, phonon dispersion from given force constants (8 atoms): 1 s on 4 vCPUs (AMD EPYC).", "Together these used 7.7 vCPU-hours."]}}